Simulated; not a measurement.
{"material": "amorphous SiO₂/largely crystalline HfO₂ with an oxide layer of 75% Ca and 25% W", "family": "dipole layers between amorphous silica and largely crystalline hafnia", "design": {"dopant": "W", "codopant": "Ca", "share": 75}, "added_cations_1e14_per_cm2": {"Ca": 5.44, "W": 1.81}, "method": "Learned potentials made this structure. NEP89 quenched the two films, and PET-MAD relaxed them, and then, with every mass set to 25 u, melted the middle of the stack at 5000 K, held it at 3200 K for 4.5 ps, cooled it to 1400 K in 9 ps and then to 100 K, and relaxed it. r²SCAN at 500 eV (PAW, Γ point, dipole correction) then relaxed it for up to 12 steps, towards 0.12 eV/Å. Atoms tagged 0 stayed where the potentials put them, and those tagged 2 moved as one body. The undoped stacks' and crystalline oxides' values were calculated beforehand in the DFT code, with the same PAW files. A threshold shift is the vacuum step of a blank, which is the same stack with a layer of HfO₂, less this stack's.", "check_against_measurements": "This method missed its check: for six elements, differences between mean shifts were 0.32 V off, where 0.25 was allowed and predicting no change gives 0.44. That supports a large change's direction, and not its size. The other quantities are unchecked. No measured shift was compared for Ca. No measured shift was compared for W.", "limits": "There is no silicon channel, gate metal or fixed charge, and the layer was put at the interface by hand. The potentials have no explicit long-range electrostatics. PET-MAD's energies favour large dipoles more than r²SCAN's do, so it probably exaggerates differences between layers. The slab's free faces can set its gap. The melt's height is fixed by an assumed volume for each oxide, which the added thickness mostly repeats.", "note": "This is one small glass. Its step scatters from glass to glass by 0.6 to 1.2 V, depending on the layer, so only the mean of many is a prediction. A state's shares are as the DFT code divides it among the atoms, and another division would give other shares.", "zero_of_the_shifts": "The blank only adds HfO₂ to HfO₂, which should shift nothing, yet its vacuum step lies 0.26 ± 0.05 V from that of the stack with no layer, for an unknown cause. So the zero of these shifts is unsure by about that much, and those from the blank were mostly more negative than the measured ones.", "threshold_shift_of_all_cells_V": {"mean": -0.67, "standard_error": 0.084, "cells": 128, "mean_from_the_stack_with_no_layer": -0.406}, "r2SCAN": {"vacuum_step_hafnia_less_silica_eV": -1.975, "slab_gap_eV": 2.578, "highest_filled_state_shares": {"O": 0.94, "Si": 0.04, "Hf": 0.0, "Ca": 0.02, "W": 0.0}, "lowest_empty_state_shares": {"O": 0.37, "Si": 0.01, "Hf": 0.1, "Ca": 0.01, "W": 0.52}, "threshold_shift_V": 0.198, "largest_force_left_eV_per_angstrom": 0.093, "dopants": {"Ca": {"effective_coordination_number": 4.76, "oxygen_bond_angstrom": 2.331, "share_of_its_oxygens_on_Si": 0.56, "share_of_its_oxygens_on_Hf": 0.36}, "W": {"effective_coordination_number": 5.11, "oxygen_bond_angstrom": 1.862, "share_of_its_oxygens_on_Si": 0.27, "share_of_its_oxygens_on_Hf": 0.45}}, "Si_O_Si_bridges": 42, "oxygens_on_one_Si": 12, "O_O_bonds": 0}, "structure_from_the_learned_potentials": {"cell_angstrom": [10.5, 10.5, 30.0], "elements": "O O Si O Si Si Si O O O O Si O O O O O O O Si O Si O Si O Si Si O O Si O Si O O O O O Si O O Si O Si Si O O Si O O O O Si Si O O O Si O Si O O O O O O O O Si O Si Si O O O O O Hf O O Hf Hf Hf O O Hf O O O O O Hf O O Hf Hf Hf Hf O O O O O Hf O Hf O O O Hf O O O O O O O Hf Hf Hf Hf Hf O Hf Hf O O O O O O Hf O O Hf O O O Hf O O Hf O O O O O O O O O Ca Ca Ca W O O W O O O Ca Ca Ca O", "tags": "10101110010010010110101010010010010000111011101000000100111001110110001011212111111121122221121212111121122121122222111111212111111121111221111111111111111111111111", "positions_angstrom": [[3.975, 1.461, 10.317], [4.858, 1.587, 7.908], [4.961, 6.809, 9.801], [4.294, 5.002, 6.986], [0.89, 3.7, 11.548], [3.06, 1.661, 11.709], [2.347, 5.965, 15.055], [9.667, 4.363, 6.391], [8.791, 8.791, 8.534], [1.791, 2.42, 10.982], [9.619, 6.216, 8.054], [8.195, 3.984, 7.011], [4.055, 6.082, 10.956], [8.882, 0.385, 5.439], [7.023, 5.058, 6.655], [10.272, 3.92, 10.394], [2.601, 3.229, 6.175], [1.448, 9.715, 10.318], [7.921, 2.998, 11.158], [2.325, 1.642, 6.275], [3.133, 5.978, 13.602], [7.65, 1.052, 6.285], [2.505, 0.238, 12.348], [9.894, 7.629, 8.79], [4.16, 9.359, 11.072], [5.708, 5.776, 7.243], [1.197, 8.036, 6.515], [9.889, 5.919, 12.713], [0.794, 8.129, 8.112], [0.125, 5.529, 6.96], [6.006, 7.775, 10.548], [8.999, 10.402, 8.54], [2.305, 1.253, 7.879], [0.86, 5.38, 14.819], [0.942, 1.291, 5.533], [7.701, 0.554, 7.837], [5.988, 5.991, 8.831], [3.509, 1.893, 8.785], [6.633, 9.794, 12.043], [8.427, 7.969, 12.188], [2.807, 6.26, 12.004], [0.524, 9.231, 5.662], [5.448, 8.668, 11.794], [2.552, 9.315, 11.352], [0.338, 3.009, 12.904], [8.339, 3.732, 8.608], [9.79, 5.484, 14.291], [3.242, 3.494, 8.795], [4.696, 9.592, 7.351], [5.389, 7.23, 6.581], [7.774, 2.646, 6.232], [4.857, 0.524, 6.65], [4.173, 8.086, 7.259], [8.246, 5.58, 10.711], [3.883, 7.493, 8.753], [3.593, 0.827, 5.666], [8.648, 4.061, 10.207], [2.266, 7.799, 11.968], [9.141, 6.697, 11.498], [1.544, 5.079, 7.62], [6.196, 0.616, 5.752], [5.155, 7.906, 13.125], [3.666, 2.543, 12.9], [10.112, 7.331, 10.365], [0.556, 6.672, 5.894], [8.936, 0.473, 10.015], [1.789, 5.049, 11.646], [10.387, 0.167, 6.019], [2.803, 8.039, 6.398], [2.924, 4.26, 7.39], [7.99, 9.359, 12.91], [10.269, 0.291, 7.63], [5.016, 2.757, 21.274], [8.452, 1.05, 21.792], [6.07, 4.515, 22.737], [4.569, 6.552, 17.837], [1.795, 6.262, 23.714], [5.054, 6.267, 21.243], [3.085, 4.788, 15.914], [3.534, 4.677, 17.932], [8.66, 8.173, 19.635], [6.092, 9.816, 18.441], [5.708, 1.287, 18.267], [8.403, 8.069, 21.729], [9.48, 1.013, 23.492], [7.639, 2.716, 20.012], [7.562, 10.001, 20.064], [6.068, 1.015, 22.744], [8.266, 2.763, 23.838], [3.125, 8.013, 23.675], [6.958, 6.268, 22.119], [3.94, 1.964, 15.422], [2.927, 0.947, 19.923], [1.795, 9.759, 23.717], [4.065, 8.03, 21.8], [6.959, 2.764, 22.119], [1.609, 2.738, 19.932], [8.264, 6.257, 23.834], [3.089, 4.6, 20.009], [6.591, 2.465, 15.669], [0.518, 0.966, 20.59], [8.951, 4.213, 14.632], [9.482, 4.514, 23.479], [2.438, 2.974, 18.133], [10.342, 0.16, 17.094], [3.121, 1.011, 23.665], [0.044, 2.755, 22.775], [10.176, 2.739, 19.177], [6.959, 9.765, 22.122], [8.44, 4.407, 21.776], [0.26, 7.85, 20.194], [8.264, 9.759, 23.845], [0.043, 6.261, 22.778], [0.042, 9.759, 22.787], [6.068, 8.015, 22.746], [0.755, 4.508, 24.552], [4.088, 4.501, 21.837], [4.001, 1.015, 21.738], [3.059, 7.94, 17.671], [8.972, 4.326, 19.763], [6.98, 2.666, 17.614], [7.851, 6.112, 20.08], [9.48, 8.013, 23.487], [1.57, 6.316, 20.106], [3.123, 4.515, 23.664], [1.994, 6.176, 18.172], [2.944, 8.088, 19.87], [2.534, 9.692, 21.848], [1.055, 1.298, 16.199], [0.404, 4.743, 20.314], [6.63, 6.119, 18.127], [5.038, 9.769, 21.147], [0.755, 1.013, 24.561], [9.088, 1.117, 19.829], [8.633, 1.299, 17.722], [7.344, 9.435, 17.001], [5.525, 4.208, 17.996], [1.794, 2.76, 23.712], [0.754, 8.008, 24.559], [6.811, 6.83, 16.26], [1.405, 9.72, 20.004], [9.877, 9.856, 19.035], [2.602, 6.332, 21.879], [2.542, 2.788, 21.835], [9.825, 9.17, 15.978], [8.76, 7.337, 17.796], [6.539, 7.925, 19.127], [5.421, 4.336, 14.111], [1.671, 9.665, 17.968], [2.651, 7.389, 15.755], [6.815, 1.175, 10.648], [0.125, 0.602, 11.396], [3.281, 0.978, 17.407], [8.287, 8.096, 16.017], [9.205, 6.8, 15.077], [6.234, 1.764, 13.084], [5.264, 2.609, 14.32], [8.966, 0.116, 12.937], [4.391, 9.407, 17.537], [8.041, 4.486, 17.98], [1.812, 2.855, 14.785], [8.517, 2.484, 13.394], [5.238, 6.508, 14.66], [7.605, 8.865, 14.444]]}, "structure_after_r2SCAN": {"cell_angstrom": [10.5, 10.5, 30.0], "elements": "O O Si O Si Si Si O O O O Si O O O O O O O Si O Si O Si O Si Si O O Si O Si O O O O O Si O O Si O Si Si O O Si O O O O Si Si O O O Si O Si O O O O O O O O Si O Si Si O O O O O Hf O O Hf Hf Hf O O Hf O O O O O Hf O O Hf Hf Hf Hf O O O O O Hf O Hf O O O Hf O O O O O O O Hf Hf Hf Hf Hf O Hf Hf O O O O O O Hf O O Hf O O O Hf O O Hf O O O O O O O O O Ca Ca Ca W O O W O O O Ca Ca Ca O", "tags": "10101110010010010110101010010010010000111011101000000100111001110110001011212111111121122221121212111121122121122222111111212111111121111221111111111111111111111111", "positions_angstrom": [[3.966, 1.519, 10.322], [4.858, 1.587, 7.908], [4.969, 6.822, 9.785], [4.294, 5.002, 6.986], [0.861, 3.78, 11.475], [3.011, 1.718, 11.67], [2.255, 6.197, 14.924], [9.667, 4.363, 6.391], [8.791, 8.791, 8.534], [1.738, 2.467, 10.944], [9.619, 6.216, 8.054], [8.195, 3.984, 7.011], [4.064, 6.096, 10.934], [8.882, 0.385, 5.439], [7.023, 5.058, 6.655], [10.252, 4.006, 10.327], [2.601, 3.229, 6.175], [1.412, 9.871, 10.214], [7.92, 3.095, 11.152], [2.325, 1.642, 6.275], [3.025, 6.142, 13.479], [7.65, 1.052, 6.285], [2.508, 0.273, 12.284], [9.894, 7.629, 8.79], [4.122, 9.439, 10.88], [5.708, 5.776, 7.243], [1.197, 8.036, 6.515], [9.852, 6.036, 12.67], [0.794, 8.129, 8.112], [0.125, 5.529, 6.96], [5.992, 7.811, 10.526], [8.999, 10.402, 8.54], [2.305, 1.253, 7.879], [0.785, 5.544, 14.781], [0.942, 1.291, 5.533], [7.701, 0.554, 7.837], [5.988, 5.991, 8.831], [3.509, 1.893, 8.785], [6.59, 9.919, 11.869], [8.395, 8.099, 12.089], [2.753, 6.352, 11.869], [0.524, 9.231, 5.662], [5.389, 8.798, 11.672], [2.524, 9.41, 11.209], [0.292, 3.15, 12.849], [8.339, 3.732, 8.608], [9.718, 5.641, 14.247], [3.242, 3.494, 8.795], [4.696, 9.592, 7.351], [5.389, 7.23, 6.581], [7.774, 2.646, 6.232], [4.857, 0.524, 6.65], [4.173, 8.086, 7.259], [8.219, 5.669, 10.665], [3.883, 7.493, 8.753], [3.593, 0.827, 5.666], [8.632, 4.145, 10.181], [2.227, 7.883, 11.77], [9.104, 6.794, 11.452], [1.544, 5.079, 7.62], [6.196, 0.616, 5.752], [5.039, 8.133, 13.039], [3.566, 2.643, 12.851], [10.142, 7.366, 10.358], [0.556, 6.672, 5.894], [8.92, 0.505, 10.002], [1.753, 5.128, 11.528], [10.387, 0.167, 6.019], [2.803, 8.039, 6.398], [2.924, 4.26, 7.39], [7.926, 9.504, 12.759], [10.269, 0.291, 7.63], [4.924, 3.049, 21.054], [8.358, 1.342, 21.576], [5.973, 4.808, 22.516], [4.485, 6.829, 17.661], [1.699, 6.554, 23.492], [4.961, 6.556, 21.022], [3.078, 5.064, 15.758], [3.479, 4.948, 17.759], [8.569, 8.46, 19.43], [6.012, 10.091, 18.232], [5.647, 1.559, 18.068], [8.303, 8.357, 21.514], [9.384, 1.305, 23.27], [7.55, 3.004, 19.796], [7.474, 10.293, 19.856], [5.972, 1.307, 22.523], [8.17, 3.055, 23.617], [3.028, 8.306, 23.454], [6.861, 6.56, 21.897], [3.907, 2.258, 15.353], [2.844, 1.232, 19.707], [1.699, 10.051, 23.496], [3.971, 8.32, 21.582], [6.862, 3.056, 21.898], [1.512, 3.035, 19.718], [8.168, 6.55, 23.613], [3.001, 4.883, 19.811], [6.574, 2.673, 15.474], [0.434, 1.246, 20.372], [8.878, 4.372, 14.59], [9.386, 4.806, 23.257], [2.339, 3.261, 17.928], [10.267, 0.387, 16.89], [3.024, 1.303, 23.443], [-0.053, 3.047, 22.554], [10.088, 3.031, 18.979], [6.862, 10.057, 21.901], [8.346, 4.688, 21.563], [0.169, 8.12, 20.005], [8.167, 10.051, 23.623], [-0.054, 6.553, 22.557], [-0.054, 10.051, 22.565], [5.971, 8.307, 22.524], [0.659, 4.8, 24.33], [3.997, 4.793, 21.632], [3.902, 1.308, 21.516], [2.975, 8.21, 17.47], [8.886, 4.613, 19.552], [6.917, 2.94, 17.418], [7.751, 6.387, 19.892], [9.384, 8.306, 23.266], [1.486, 6.596, 19.898], [3.026, 4.807, 23.442], [1.914, 6.444, 17.975], [2.849, 8.364, 19.664], [2.441, 9.981, 21.635], [0.972, 1.52, 16.002], [0.321, 5.028, 20.116], [6.55, 6.392, 17.942], [4.941, 10.06, 20.924], [0.658, 1.306, 24.339], [9.006, 1.399, 19.614], [8.563, 1.563, 17.527], [7.287, 9.683, 16.822], [5.46, 4.479, 17.807], [1.698, 3.052, 23.49], [0.657, 8.3, 24.337], [6.71, 7.082, 16.077], [1.31, 9.989, 19.802], [9.796, 10.124, 18.846], [2.518, 6.616, 21.673], [2.45, 3.076, 21.621], [9.739, 9.404, 15.767], [8.668, 7.568, 17.625], [6.46, 8.21, 18.944], [5.385, 4.493, 13.854], [1.581, 9.92, 17.769], [2.52, 7.646, 15.574], [6.808, 1.314, 10.51], [0.09, 0.693, 11.375], [3.215, 1.239, 17.255], [8.209, 8.325, 15.843], [9.133, 6.988, 14.968], [6.137, 1.864, 12.948], [5.203, 2.78, 14.158], [8.892, 0.264, 12.864], [4.31, 9.674, 17.352], [7.966, 4.767, 17.781], [1.777, 3.106, 14.686], [8.445, 2.62, 13.361], [5.159, 6.632, 14.486], [7.483, 9.032, 14.281]]}, "run_times": ["melt and quench of 2 cells with the learned potential PET-MAD, 64 runs (164 atoms): 2,000 to 4,723 s each on 4 vCPUs (AMD EPYC, Intel Xeon).", "r²SCAN relaxation, 128 runs (164 atoms): 108 to 701 s each on 16 vCPUs (AMD EPYC, Intel Xeon).", "HSE06 single point, 4 runs (164 atoms): 412 to 460 s each on 16 vCPUs (AMD EPYC)."]}